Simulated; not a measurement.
{"fragment": "CH2F2", "formula": "CH2F2", "face": "Ir(211)", "about": "Part of a network of reactions for the thermal atomic layer deposition of Ir on itself. The slab was cut from the crystal at rev-vdW-DF2's lattice (a = 3.859 Å), and is 8.5 Å thick, with its lowest 50% of atoms held. It has (111) terraces three atoms wide, between (100) steps. In rev-vdW-DF2's tests of this slab with Cl, CO and an adatom, a finer k-mesh than the energies' moved an energy of adsorption by up to 0.008 eV (0.4%), a wider cell (where the site was the same) by 0.009 eV (0.5%), and more held layers by 0.02 eV (1.2%), where the percentages are of those energies' mean size.", "method": "Plane-wave PAW DFT. rev-vdW-DF2 made the structures and vibrations, from starts that learned potentials proposed, and r²SCAN+rVV10, optB88-vdW and RPBE are single points on those structures. optB88-vdW is close kin to rev-vdW-DF2, so their agreement shows little, and RPBE has no dispersion, so it binds large fragments too weakly. A star marks what is adsorbed. Each fragment is alone in its cell on a clean face, where a film that grows is crowded and rough. Energies are electronic, with no zero-point energy unless they say so. The slab is Ir72, with its lowest 36 atoms held, in a cell of 1.09 nm² by 25 Å, with a dipole correction. Its k-mesh is 2×2 shifted for structures and 3×3 shifted for energies, which are extrapolated from a Gaussian smearing of 0.2 eV. Each energy had a search for lower electronic states. rev-vdW-DF2's also tested for a magnet, and the other methods have spin only where it found one. Free molecules and solids were relaxed in rev-vdW-DF2 too, in cells and meshes of their own, and each method has one cutoff for them and the slab. Atoms count as bonded within 1.22 times the sum of their covalent radii plus 0.1 Å, and hollows of different stacking aren't told apart. Wavenumbers are with the slab held still, so by the reduced mass the stretch of a bond to one of its atoms is too low, by up to about half where that atom is much the lighter.", "search": "The learned potential PET-MAD relaxed 112 starts, which were made by docking it at random sites. It then tried 64 changes to the lowest. Another learned potential relaxed 144 more starts. DFT relaxed 5 of the proposed structures.", "known_errors": ["Against 9 binding energies of H, O and small molecules on Ru, Rh and Ir, derived from measurements, the mean absolute error was 0.33 eV (29% of the mean size) in rev-vdW-DF2, 0.49 (43%) in r²SCAN+rVV10, 0.33 (29%) in optB88-vdW and 0.29 (25%) in RPBE. In rev-vdW-DF2, all of them were too strong. RPBE's error is mostly that of NH₃ and two alkanes, which it binds too weakly or not at all. In rev-vdW-DF2, 7 differences between them of over 0.2 eV (0.61 on average) were 25% off, and 100% had the right sign. So rev-vdW-DF2 missed our pass mark (0.2 eV and 25%, with differences under 50% off and 85% right in sign). Trends between faces are barely tested. No measured case had a halogen, a precursor or a large ligand, or was on Mo or a compound.", "A random 75 early fragments were searched again, about three times as hard and from another seed. In rev-vdW-DF2 that found a state over 0.1 eV lower (3% of a mean formation energy) in 6 of them, by at most 0.8 eV. The larger ones among them had had about 50 to 65 starts on PET-MAD, where later ones have 112."], "adsorption_energy_eV": {"reaction": "CH2F2(g) → CH2F2*", "rev-vdW-DF2": -0.28, "r²SCAN+rVV10": -0.41, "optB88-vdW": -0.34, "RPBE": 0.11, "range": "0.52 eV, 182% of their mean size (0.13 eV without RPBE)", "signs": "differ, but only by RPBE's"}, "formation_energy_eV": {"reaction": "2 HF(g) + CH4(g) → CH2F2* + 2 H2(g)", "rev-vdW-DF2": 1.42, "r²SCAN+rVV10": 1.41, "optB88-vdW": 1.31, "RPBE": 2.02, "range": "0.71 eV, 46% of their mean size (0.11 eV without RPBE)", "signs": "agree"}, "desorption": {"about": "Whole, by detailed balance with an ideal gas, assuming that every collision sticks with no barrier, on 15 sites a nm². It may react sooner. The adsorbate's atoms vibrate harmonically on a rigid slab, with imaginary modes and those under 50 cm⁻¹ raised to that, which understates the entropy of what is loosely bound.", "°C": [200, 300, 400], "rev-vdW-DF2_zero_point_change_on_adsorbing_eV": 0.02, "free_energy_of_adsorption_at_10_Pa_eV": {"rev-vdW-DF2": [0.79, 1.0, 1.2], "r²SCAN+rVV10": [0.65, 0.86, 1.07], "optB88-vdW": [0.72, 0.93, 1.14]}, "log10_rate_constant_per_s": {"rev-vdW-DF2": [12.5, 12.8, 13.0], "r²SCAN+rVV10": [11.0, 11.6, 11.9], "optB88-vdW": [11.8, 12.2, 12.5], "range": [1.5, 1.2, 1.1]}, "unbound_at_this_structure_or_too_weakly_bound_for_a_rate_in": ["RPBE"]}, "in_rev-vdW-DF2": {"bonded": "no bond to the slab", "bonds_to_the_slab_Å": "none, and the nearest contact is 2.99 Å", "own_bonds_Å": {"F1–C2": 1.38, "C2–H3": 1.1, "C2–H4": 1.1, "C2–F5": 1.38}, "bader_charge_e": -0.04, "bader_charges_e": {"F1": -0.65, "C2": 1.11, "H3": 0.07, "H4": 0.07, "F5": -0.64}, "work_function_eV": {"clean": 5.53, "with_it": 5.25}, "largest_move_of_a_slab_atom_Å": 0.01, "wavenumbers_cm-1": "21 29 31 59 62 126 503 975 1045 1131 1213 1383 1452 2929 3025", "poses_and_their_eV_above_it_on_the_structures_mesh": [["no bond to the slab", 0.0], ["no bond to the slab", 0.02], ["no bond to the slab", 0.05]], "structure_Å": "F1 0.00 0.00 2.64; C2 1.37 -0.09 2.67; H3 1.78 0.40 1.78; H4 1.73 0.32 3.63; F5 1.71 -1.43 2.63"}, "run_times": ["a search for a fragment's poses with the learned potential PET-MAD (77 atoms): 523 s on 16 vCPUs (Intel Xeon).", "relaxations with a learned potential, and not DFT (77 atoms): 22 s on one shared H100.", "rev-vdW-DF2 relaxation of a slab, 6 runs (72 to 77 atoms): 37 to 514 s each on 16 vCPUs (AMD EPYC, Intel Xeon).", "rev-vdW-DF2 single point on a slab, with a search for lower electronic states, 3 runs (72 to 77 atoms): 23 to 416 s each on 16 vCPUs (AMD EPYC).", "r²SCAN+rVV10 single point on a slab, with a search for lower electronic states, 2 runs (72 to 77 atoms): 120 to 526 s each on 16 vCPUs (AMD EPYC, Intel Xeon).", "optB88-vdW single point on a slab, with a search for lower electronic states, 2 runs (72 to 77 atoms): 48 to 73 s each on 16 vCPUs (AMD EPYC).", "RPBE single point on a slab, with a search for lower electronic states, 2 runs (72 to 77 atoms): 37 to 61 s each on 16 vCPUs (AMD EPYC, Intel Xeon).", "rev-vdW-DF2 force constants of an adsorbate by finite differences in the DFT code (77 atoms): 663 s on 16 vCPUs (AMD EPYC)."]}